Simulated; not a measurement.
{"formula": "C12H8Cl2FeO4S8", "space_group": "P-1", "property": "effective masses", "method": {"name": "r²SCAN+rVV10 without spin–orbit coupling or phonons, as the bare bands' conductivity masses, averaged over each edge's carriers at 300 K", "program": "The DFT code and BoltzTraP2 26.3.1", "known_error": "We have no test on magnets, whose masses depend strongly on the functional."}, "notes": ["A carrier's mass is the harmonic mean over directions.", "The distance to the next band is the least at one k-point, among the states within 0.1 eV of the edge.", "The moments are held in their order, which a real crystal may have lost at 300 K. Another order, even of nearly the same energy, can halve or double a heavy mass.", "Values are capped at 50 mₑ. A heavier mass is only rough, and the interpolation's noise can make it far too light.", "Coordinates of k are in the reciprocal axes of the conventional cell.", "The remaining notes are on the crystal's structure and ground state.", "Without a U, the gap in r²SCAN+rVV10 of a compound with moments on an open d shell can be several times too narrow.", "r²SCAN+rVV10 can choose the wrong magnetic order, or give one to a crystal that really has none."], "caution": "Some of these results are doubtful; see the notes after them.", "structure": {"cell": {"a": 8.871, "b": 11.316, "c": 11.31, "alpha": 111.87, "beta": 103.59, "gamma": 100.62}, "sites": [["Fe", "2i", 0.1761, 0.376, 0.3509], ["H", "2i", 0.0376, 0.6144, 0.1276], ["H", "2i", 0.1248, 0.6839, 0.306], ["H", "2i", 0.1327, 0.4923, 0.771], ["H", "2i", 0.1541, 0.3363, 0.6727], ["H", "2i", 0.1666, 0.0877, 0.4871], ["H", "2i", 0.2261, 0.1641, 0.6661], ["H", "2i", 0.426, 0.2624, 0.5784], ["H", "2i", 0.4619, 0.1064, 0.5068], ["C", "2i", 0.0221, 0.6722, 0.223], ["C", "2i", 0.0456, 0.568, 0.5068], ["C", "2i", 0.1347, 0.3943, 0.7661], ["C", "2i", 0.1421, 0.181, 0.8718], ["C", "2i", 0.2563, 0.1032, 0.5803], ["C", "2i", 0.2779, 0.2903, 0.9328], ["C", "2i", 0.3466, 0.129, 0.0319], ["C", "2i", 0.3967, 0.9695, 0.7079], ["C", "2i", 0.4213, 0.0709, 0.1071], ["C", "2i", 0.4245, 0.1695, 0.5871], ["C", "2i", 0.4687, 0.9206, 0.225], ["C", "2i", 0.4873, 0.4912, 0.5615], ["O", "2i", 0.0072, 0.6667, 0.5749], ["O", "2i", 0.1494, 0.569, 0.449], ["O", "2i", 0.3447, 0.4408, 0.5517], ["O", "2i", 0.3867, 0.4719, 0.3387], ["S", "2i", 0.0414, 0.8416, 0.244], ["S", "2i", 0.1514, 0.052, 0.9186], ["S", "2i", 0.2273, 0.9381, 0.5732], ["S", "2i", 0.3088, 0.4358, 0.911], ["S", "2i", 0.3221, 0.9168, 0.0905], ["S", "2i", 0.3913, 0.8475, 0.7672], ["S", "2i", 0.4241, 0.7778, 0.2502], ["S", "2i", 0.439, 0.2855, 0.0508], ["Cl", "2i", 0.0251, 0.3427, 0.1442], ["Cl", "2i", 0.2093, 0.1716, 0.3011]], "relaxed_in": "r²SCAN+rVV10", "starting_structure": "a measured one from the Crystallography Open Database"}, "values": {"electron_mass_mₑ": 1.7, "electron_masses_by_direction_mₑ": {"at 2° from a": 0.58, "at 15° from b": 22, "at 8° from the normal to the ab plane": "over 50"}, "electron_density_of_states_mass_mₑ": 3.6, "effective_density_of_conduction_states_at_300_K_per_cm3": 1.7e+20, "conduction_bottom_at": "zone-boundary point k = (0.5, 0, −0.5)", "distance_to_the_next_conduction_band_of_its_spin_eV": 0.01, "hole_mass_mₑ": 0.76, "hole_masses_by_direction_mₑ": {"at 9° from a": 0.32, "at 19° from b": 1.4, "normal to the ab plane": 14}, "hole_density_of_states_mass_mₑ": 1.2, "effective_density_of_valence_states_at_300_K_per_cm3": 3.4e+19, "valence_top_at": "zone-boundary point k = (0.5, 0, −0.5)", "distance_to_the_next_valence_band_of_its_spin_eV": 0.67}, "ground_state": {"method": "r²SCAN+rVV10", "program": "dft", "energy_above_hull_meV_per_atom": 231, "magnetic_order": "antiferromagnetic"}, "notes_on_the_results": {"notes": ["Electrons, whose edge lies at the zone-boundary point k = (0.5, 0, −0.5): 0.58 mₑ at 2° from a, 21.9 at 15° from b and 76 at 8° from the normal to the ab plane, with a harmonic mean of 1.69. Their density-of-states mass, with all bands and valleys, is 3.58 mₑ. At the edge's own wavevector, the next band of its spin lies 0.11 eV higher. Among the states within 0.1 eV of the edge, that vertical distance falls to about 0.01 eV.", "The gap of these bands, 0.14 eV, is well under HSE06's, 0.65, but HSE06 can overstate the gaps of such compounds, so either may be the nearer.", "The real crystal may be a metal, without these band edges."]}, "run_times": {"this_property": ["r²SCAN+rVV10 single point with band energies, 6 runs (70 atoms, 48 k-points, spin-polarised): from 2.2 min (bands at 38 k-points) to 7.9 min (bands at 320 k-points) on 16 vCPUs (AMD EPYC), summing to 33 min.", "BoltzTraP2, band interpolation and Boltzmann transport (70 atoms, 10 bands, 577 irreducible k-points): 26 s on 4 vCPUs (AMD EPYC).", "Together these used 8.7 vCPU-hours."]}}